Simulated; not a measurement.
{"formula": "Ge2As2Te5", "space_group": "P-3m1", "property": "surface energy and band edges", "of": {"face": "(0 0 0 1)", "termination": "Te, with As at 1.54 Å beneath it as cut"}, "method": {"name": "r²SCAN+rVV10 on a slab, with HSE06 for the band edges that are marked so", "program": "dft", "known_error": "In our tests on ten faces, ionisation energies were on average 0.4 eV off in HSE06 and 0.8 in r²SCAN, and up to 1.1 and 1.7 too low (MgO), and seven faces' affinities 0.3 and 0.4 eV off on average, and up to 0.9 and 1.2; the surface energy is untested."}, "notes": ["Layers, chains or molecules can stay where the learned potential left them, with forces under the limit, so the outer atoms' moves are unsure.", "The cut breaks no bond between nearest neighbours.", "The slab is bare and stoichiometric. A learned potential (PET-OMat) chose its cut and starting positions, from which r²SCAN+rVV10 relaxed it, with its middle held. A reconstruction may have been missed.", "The remaining notes are on the crystal's structure and ground state.", "The ground state's two gaps alone don't show whether spin–orbit coupling has inverted the bands.", "With spin–orbit coupling a gap in r²SCAN+rVV10 is usually too narrow, unless the bands are inverted, so it needn't be nearer the real one than the gap without."], "caution": "Some of these results are doubtful; see the notes after them.", "values": {"surface_energy_J_per_m2": 0.17, "cleavage_energy_meV_per_A2": 20.7, "ionisation_energy_eV": 4.59, "electron_affinity_eV": 4.31, "ionisation_energy_hse06_eV": 4.65, "electron_affinity_hse06_eV": 4.16, "gap_at_face_eV": 0.28, "tensile_surface_stress_averaged_over_directions_N_per_m": 0.3, "outer_atoms_move_out_from_slab_middle_A": {"Te": 0.0}}, "structure": {"cell": {"a": 4.117, "c": 16.741}, "sites": [["Ge", "2d", "1/3", "2/3", 0.1053], ["As", "2c", 0, 0, 0.3181], ["Te", "1a", 0, 0, 0], ["Te", "2d", "1/3", "2/3", 0.4101], ["Te", "2d", "1/3", "2/3", 0.7925]], "relaxed_in": "r²SCAN+rVV10", "starting_structure": "a calculated one from the Materials Project", "slab": {"atoms": 18, "thickness_A": 33.5, "surface_cell": {"a": 4.12, "b": 4.12, "gamma": 120.0}}}, "ground_state": {"method": "r²SCAN+rVV10", "program": "dft", "energy_above_hull_meV_per_atom": 30, "magnetic_order": "none"}, "notes_on_the_results": {"notes": ["The values leave out spin–orbit coupling, which takes the crystal's gap from 0.28 to 0.16 eV, and can move both band edges. If it inverts the bands, the real face may have states that cross the gap.", "The remaining notes are on the crystal's structure and ground state.", "In r²SCAN+rVV10, a gap as narrow as this crystal's is often half the real one, or less."]}, "run_times": {"this_property": ["The learned potential PET-OMat, first guess at the structure, which DFT may not use (9 atoms): 9 s on 4 vCPUs (Intel Xeon).", "The learned potential PET-OMat, screening and relaxations of candidate slabs (at most 128 atoms, 14 faces): 4.8 min on 16 vCPUs (AMD EPYC).", "r²SCAN+rVV10 relaxation in a fixed cell (9 atoms, 36 k-points, cell with vacuum, 3 steps): 26 s on 4 vCPUs (AMD EPYC).", "r²SCAN+rVV10 relaxation in a fixed cell (18 atoms, 36 k-points, cell with vacuum, 3 steps): 29 s on 16 vCPUs (AMD EPYC).", "r²SCAN+rVV10 single point, 4 runs: from 9 s (9 atoms, 147 k-points) to 26 s (18 atoms, 49 k-points, cell with vacuum) on 4 vCPUs (AMD EPYC), summing to 55 s.", "r²SCAN+rVV10 single point with band energies (18 atoms, 49 k-points, bands at 16 k-points, cell with vacuum): 22 s on 16 vCPUs (AMD EPYC).", "r²SCAN+rVV10 single point with band energies (9 atoms, 98 k-points, bands at 1 k-point): 9 s on 4 vCPUs (AMD EPYC).", "HSE06 single point with band energies, 4 runs (9 atoms, 98 k-points): from 2.5 min (bands at 7 k-points) to 6.6 min (bands at 21 k-points) on 16 vCPUs, summing to 20 min.", "HSE06 single point (9 atoms, 16 k-points, cell with vacuum): 14 s on 16 vCPUs (AMD EPYC).", "Together these used 7.0 vCPU-hours."]}}